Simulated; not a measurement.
{"formula": "PbTe", "space_group": "Fm-3m", "property": "point defect", "of": {"defect": "Tm on Pb's site"}, "method": {"name": "HSE06 supercell at one k-point, with the atoms held where r²SCAN+rVV10 left them after a search in PBEsol, and corrected for its size, with the 4f electrons of Tm held in the core, as many as Tm³⁺ has", "program": "VASP 6.6.1, with our DFT code for the band gap and the permittivities, and pydefect 0.10.1 for the correction", "known_error": "This sort of defect wasn't checked systematically, but donors' levels deeper than 0.1 eV were 0.3 eV from measured ones on average, and anion vacancies' 0.5 eV; any level at which the 4f shell of Tm gains or loses an electron is missing, and so is any charge that needs one."}, "notes": ["Charges from +1 to −1 were calculated, in a supercell of 54 atoms whose images lie 13.8 Å apart. There, at one mean-value k-point, away from Γ, VASP relaxed seven defect structures with PBEsol, and then, with r²SCAN+rVV10, the best at each charge that the defect held. A relaxation stops, often at its first step in the second functional, once it is predicted to gain under 4 meV more in the first or 8 meV in the second, and that gain is counted. One that runs out of steps may have up to 50 meV left. The size correction (after Kumagai and Oba) uses a static permittivity of over 200.", "A shallow level's depth isn't the hybrid's own, since the model takes its mass and permittivity from the study in r²SCAN.", "The remaining notes are on the crystal's structure and ground state.", "The ground state's two gaps alone don't show whether spin–orbit coupling has inverted the bands.", "Without spin–orbit coupling, the gap in r²SCAN+rVV10 of a compound of Pb, Bi or Po can be far wider than the real one, as it is in PbTe and Bi₂Te₃.", "With spin–orbit coupling a gap in r²SCAN+rVV10 is usually too narrow, unless the bands are inverted, so it needn't be nearer the real one than the gap without."], "caution": "Some of these results are doubtful; see the notes after them.", "values": {"host_band_gap_eV": 1.15, "stable_charges": [1, 0], "transition_levels": [{"charges": "+1/0", "above_valence_band_eV": 1.15, "below_conduction_band_eV": 0.0, "kind": "shallow donor"}]}, "structure": {"cell": {"a": 6.49}, "sites": [["Pb", "4a", 0, 0, 0], ["Te", "4b", 0.5, 0.5, 0.5]], "relaxed_in": "r²SCAN+rVV10", "starting_structure": "a calculated one from the Materials Project"}, "ground_state": {"method": "r²SCAN+rVV10", "program": "our DFT code", "energy_above_hull_meV_per_atom": 0, "magnetic_order": "none"}, "repeats": [{"of": "the study of a defect in HSE06", "report": ["Our DFT code repeated one HSE06 run for each charge that counts, on the structure that was picked from VASP's runs, with other PAW files. Counting from the valence-band top, it has (+1/0) shallow, under 0.01 eV from the conduction-band bottom by a hydrogen-like model (shallow, under 0.01 eV from the conduction-band bottom by a hydrogen-like model). VASP's values are in brackets. Any hydrogen-like estimate comes from our DFT code's own mass. The gap, the step from the supercell's k-point to the true valence-band top and the permittivity weren't repeated. Our DFT code's orbitals weren't examined, so VASP's runs decide which states count. A shallow level is a hydrogen-like estimate, and the search for a deeper state wasn't repeated. The f projector that our DFT code uses for Tm was set by agreement with VASP, so this repeat isn't wholly independent.", "VASP finds no acceptor level, and the states that our DFT code repeated give none.", "The repeat doesn't remove any doubt that the notes give."], "run_times": {"this_calculation": ["Our DFT code, HSE06 single point (54 atoms, 1 k-point, charged cell): 10 min on 16 vCPUs (AMD EPYC).", "Our DFT code, HSE06 single point (54 atoms, 1 k-point): 1.8 min on 16 vCPUs (AMD EPYC).", "pydefect, finite-size charge corrections: 2 s on 4 vCPUs (AMD EPYC).", "Our DFT code, r²SCAN+rVV10 single point with band energies (2 atoms, 7×7×7 k-mesh, bands at 26 k-points): 4 s on 4 vCPUs (AMD EPYC).", "Together these used 3.3 vCPU-hours."]}}], "notes_on_the_results": {"notes": ["VASP then ran HSE06 on two of the defect's structures and on the perfect cell, with the atoms held. Those are the states that were stable in r²SCAN or might become so, and the hybrid hasn't tested any other charge. The valence-band top is the perfect cell's highest level, moved by r²SCAN's step from its k-point to the true top, and the gap of 1.1 eV is HSE06's by our DFT code. These values leave out spin–orbit coupling, which narrows the ground state's gap by 0.93 eV.", "As the Fermi level rises through the gap, the defect's charge goes from +1 to 0. (+1/0) is shallow: no deeper state of its electron was found, and a hydrogen-like model with a calculated band mass of 0.18 free-electron masses binds it by under 0.01 eV. No negative state was found to be stable in the gap.", "Counting from the valence-band top, the study from r²SCAN+rVV10's energies, in the same gap, has (+1/0) shallow, under 0.01 eV from the conduction-band bottom by a hydrogen-like model.", "At a charge of +1, it has 6 Te at 3.06 to 3.09 Å, where Pb had 6 Te at 3.25 Å.", "In HSE06 some of the charge is in a band at a charge of 0, so that state is left out.", "The 4f electrons of Tm are held in the core, so any band edge, level or trapping that they would bring is left out. At a charge of −1 the extra electrons spread widely from each of the search's usual starting structures that settled in PBEsol, whose conduction band lies too low. So three distorted starting structures were relaxed again at a k-point where that band lies 0.48 eV higher. None gave a settled structure with those electrons localised in the gap. A DX centre isn't ruled out.", "These further numbers aren't settled. A state at a charge of 0 isn't counted, since some of the charge is in a band. If it is counted, then by HSE06's own states, at +1 and 0, (+1/0) lies 0.20 eV inside the conduction band. The energy of so spread an electron depends on the cell. At its one k-point, the perfect crystal's lowest empty level lies 0.28 eV above the conduction-band bottom, and the electron gains up to 0.07 eV by exchange with itself.", "Places off the site weren't searched at a charge of +1, and so small an ion may lie lower at one. Only the nearest neighbours are listed, so longer bonds may be left out.", "The remaining notes are on the crystal's structure and ground state.", "The crystal's relaxation began in space group Pnma with 8 atoms in the primitive cell, and ended within 0.03 Å of the higher symmetry of space group Fm-3m."]}, "run_times": {"this_property": ["Our DFT code, r²SCAN single point, 2 runs (2 atoms): 5 s (5×5×5 k-mesh) and 5 s (8×8×8 k-mesh) on 4 vCPUs (AMD EPYC).", "Our DFT code, r²SCAN single point with band energies, 3 runs (2 atoms): from 5 s (7×7×7 k-mesh, bands at 4 k-points) to 6 s (5×5×5 k-mesh, bands at 13 k-points) on 4 vCPUs (AMD EPYC), summing to 17 s.", "Our DFT code, HSE06 single point with band energies (2 atoms, 6×6×6 k-mesh, bands at 1 k-point): 8 s on 16 vCPUs (AMD EPYC).", "Our DFT code, r²SCAN DFPT Γ-point phonons, permittivity and Born charges with their ground state (2 atoms, 7×7×7 k-mesh, 11×11×11 k-mesh for the density and further k-points of its own for the field's response): 56 s on 4 vCPUs (AMD EPYC).", "Our DFT code, r²SCAN DFPT Γ-point phonons with their ground state (2 atoms, 11×11×11 k-mesh): 16 s on 4 vCPUs (AMD EPYC).", "pydefect, finite-size charge corrections, 7 runs: 2 s each on 4 vCPUs (AMD EPYC), summing to 14 s.", "Its runs, timed or not, include those on the perfect crystal, and the semilocal search for the defect's structures."]}}